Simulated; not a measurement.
{"formula": "Na2Mo2O7", "space_group": "Cmce", "property": "band gap", "method": {"name": "HSE06, without phonons or spin–orbit coupling, but for the values that name the coupling", "program": "dft"}, "notes": ["HSE06's band edges were sought on its k-mesh, at points where the ground state's bands lie at or near their edges, and where its own levels pointed to a narrower gap. So a place that symmetry doesn't fix is usually taken from those bands, and is only rough.", "Coordinates of k are in the reciprocal axes of the conventional cell."], "caution": "The crystal's structure or ground state is in some doubt; see the notes after the results.", "values": {"band_gap_eV": 4.58, "gap_type": "direct", "valence_top_at": "near k = (0.44, 0.05, 0)", "conduction_bottom_at": "near k = (0.44, 0.05, 0)", "least_direct_gap_eV": 4.58, "band_gap_with_spin_orbit_eV": 4.54}, "structure": {"cell": {"a": 7.178, "b": 11.849, "c": 14.745}, "sites": [["Na", "8d", 0.2475, 0, 0], ["Na", "8f", 0, 0.1775, 0.1552], ["Mo", "8e", 0.25, 0.416, 0.25], ["Mo", "8f", 0, 0.2473, 0.9159], ["O", "8f", 0, 0.1243, 0.7184], ["O", "8f", 0, 0.1233, 0.4714], ["O", "8f", 0, 0.1394, 0.9981], ["O", "16g", 0.2001, 0.0063, 0.1619], ["O", "16g", 0.2015, 0.2334, 0.8455]], "relaxed_in": "r²SCAN", "starting_structure": "a calculated one from the Materials Project"}, "ground_state": {"method": "r²SCAN", "program": "dft", "energy_above_hull_meV_per_atom": 0, "band_gap_eV": 3.53, "magnetic_order": "none"}, "notes_on_the_results": {"notes": ["The gap with spin–orbit coupling is HSE06's, less the 0.04 eV that the coupling takes from the gap in r²SCAN on this structure.", "The remaining notes are on the crystal's structure and ground state.", "Learned potentials relaxed some other structures of this formula and put them higher, and DFT didn't calculate them, so one may still be lower."], "on_the_method": {"known_error": "In our tests on 35 oxides of early transition metals to which it gave over 4 eV, HSE06's gap was always wider than the measured one, mostly an edge of absorption, by 1.0 eV on average."}}, "run_times": {"this_property": ["HSE06 single point with band energies (44 atoms, 12 k-points, bands at 5 k-points): 37 s on 16 vCPUs (AMD EPYC).", "r²SCAN+SOC single point with band energies (44 atoms, 16 k-points, with a search for the band edges over many further k-points): 41 s on 16 vCPUs (AMD EPYC).", "Together these used 21 vCPU-minutes.", "Of these, the runs added for a study of the band edges with spin–orbit coupling (methods run: r²SCAN+SOC) used 11 vCPU-minutes.", "A calculation may also rest on runs that weren't added for it."]}}